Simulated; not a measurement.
{"formula": "Pt3Sn", "space_group": "Pm-3m", "property": "pair of antisites", "of": {"defect": "Pt and Sn on each other's sites", "charge": 0}, "method": {"name": "r²SCAN supercell, relaxed in a fixed cell", "program": "dft", "known_error": "It wasn't checked against measurement; in seven tests a larger cell changed it by up to 0.34 eV, and may change it by more where the two atoms aren't neighbours or leave their sites."}, "notes": ["Two nearby atoms of unlike elements, from among Pt and Sn, were exchanged in a supercell of 48 atoms that repeats every 9.9 Å, and all atoms were relaxed in the fixed cell.", "The values leave out spin–orbit coupling."], "structure": {"cell": {"a": 4.025}, "sites": [["Pt", "3c", 0, 0.5, 0.5], ["Sn", "1a", 0, 0, 0]], "relaxed_in": "r²SCAN", "starting_structure": "a measured one from the Crystallography Open Database"}, "values": {"energy_to_exchange_two_nearby_atoms_eV": 2.12}, "ground_state": {"method": "r²SCAN", "program": "dft", "energy_above_hull_meV_per_atom": 0, "magnetic_order": "none"}, "notes_on_the_results": {"notes": ["The pair is Pt–Sn (2.85 Å), whose exchange takes 2.12 eV.", "The mean distance to the atoms that were nearest to each site goes from 2.85 to 2.87 Å with Sn on Pt's site (9 Pt and 3 Sn, which end at 2.65 to 3.24 Å) and from 2.85 to 2.84 Å with Pt on Sn's site (1 Sn and 11 Pt, which end at 2.65 to 2.91 Å). The only distance that shortens by 0.4 Å or more, to under 3.6 Å, is Pt–Pt, from 4.03 to 3.59 Å.", "A learned potential (PET-OMat) gave DFT its first guess, and found no other low minimum by pushing the atoms around this pair, leaving aside any in which it goes back.", "The remaining notes are on the crystal's structure and ground state.", "Spin–orbit coupling takes the ground state's density of states at the Fermi level from 0.30 to 0.37 per eV per atom."]}, "run_times": {"this_property": ["The learned potential PET-OMat, relaxations of a supercell with an antisite pair (48 atoms, 1 defect position): 21 s on 16 vCPUs (AMD EPYC).", "r²SCAN relaxation in a fixed cell, 2 runs (48 atoms, 3×3×3 k-mesh): 7.0 min (4 steps) and 7.9 min (5 steps) on 16 vCPUs (AMD EPYC).", "r²SCAN single point, 4 runs (48 atoms): from 5.3 min (3×3×3 k-mesh, spin-polarised) to 34 min (192 k-points) on 16 vCPUs (AMD EPYC), summing to 77 min.", "r²SCAN single point, 2 runs (4 atoms): 7 s (324 k-points) and 36 s (2,304 k-points) on 4 vCPUs (AMD EPYC).", "Together these used 25 vCPU-hours.", "Its runs, timed or not, include those on the perfect crystal."]}}